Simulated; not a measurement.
{"material": "GaN with Mg on 8.33% of the cation sites and O on 8.33% of the anion sites, stress-free", "wanted": "its permittivity, stiffness and piezoelectric constants", "series": ["Wurtzites with 4 Mg on cation sites and 4 O on anion sites, in a cell of 48 formula units, stress-free: the host changes", "GaN with n Mg on cation sites and n O on anion sites, in a cell of 48 formula units, stress-free: the number n changes", "GaN with 4 X on cation sites and 4 O on anion sites, in a cell of 48 formula units, stress-free: the element X changes"], "method": "Plane-wave PAW DFT in our DFT code, at 0 K, in a neutral periodic cell of 48 formula units, Ga44Mg4N44O4, with a smooth cutoff centred at 570 eV (510 in HSE06). Structures were searched with the learned potential PET-MAD, and relaxed on the forces of r²SCAN+rVV10. The cations are in one fixed quasi-random arrangement. Vacancies and guest anions are on the lowest sites that a search of the stress-free phase found. The cell's a and c are relaxed, and it keeps its hexagonal shape. Values in r²SCAN, PBEsol, LDA and HSE06 are each relaxed again in that functional, on its own lattice. Gaps are between the last filled and the first empty level on four k-points that include Γ, after a search for lower electronic states. Optical permittivities and Born charges are by perturbation theory, on k-points that our DFT code refines. The ions' harmonic response, the stiffness and the Berry phases are by finite differences on a shifted 2×2×2 k-mesh, and in HSE06 on those four points.", "definitions": "Permittivities are relative and at fixed strain, stiffnesses are at fixed field, and piezoelectric constants are the proper ones. All are those of one domain, with no part from moving walls, hopping defects or a change of phase. Axis 3 is c, from a cation to the anion that it bonds along c, and the tensors are averaged about it. d33f = e33/C33 and e31f = e31 − e33·C13/C33 are a clamped film's, kt² = e33²/(e33² + ε₀·ε33·C33), and the sound speed is the longitudinal one at open circuit. The effective polar frequency is that at which one vibration with all the Born charges' strength would give the ions' part of the permittivity. The shifts are means along axis 3, for a field or a strain along it, and linearity is tested only there. Coordinations are Hoppe's effective ones.", "known_errors": ["Mean errors of r²SCAN+rVV10 against measurements at room temperature, with marks that were set beforehand: undoped wurtzites' stiffness, 5% on 15 values (mark 10%); undoped wurtzites' piezoelectric constants, 17% on 6 values (mark 20%); undoped wurtzites' static permittivity, 8% on 5 values (mark 15%); d33 in wurtzite alloys other than AlScN, 57% on 4 values (mark 30%), which misses; their gain in d33, 37% on 6 changes with doping (mark 50%); wurtzites' optical permittivity, 12% on 11 values (mark 10%) and 37% on 5 changes with doping (mark 50%), which misses.", "For GaN alone, the sizes were off by these amounts: static permittivity +0 to +1% (2 values); stiffness −2 to +5% (5 values); optical permittivity +1% (1 value).", "Most alloys' measured values are films' or resonators', and laboratories differ by up to about half, so that error may not all be the method's. Strained films, GaN's piezoelectric constants and hosts other than AlN, GaN and ZnO weren't checked against measurements.", "Against denser k-meshes, in three alloys, the semilocal permittivities, stiffnesses and e33 moved by 0.2% at most, and the shears' e by under 2%.", "In 8 polar cells VASP, along our DFT code's patterns of shifts, differed on average by 12.6% in the ions' part of ε33, 1.2% in e33 and 0.3% in C33.", "In 12 nitride alloys, the standard deviation between two or three quasi-random arrangements was 0 to 8% in e33, 1 to 12% in d33f and 0 to 5% in ε33."], "phases": {"wurtzite": {"static_permittivity_33": {"r²SCAN+rVV10": 10.53, "r²SCAN": 10.64, "PBEsol": 11.23, "LDA": 10.73, "HSE06": 10.32}, "static_permittivity_11": {"r²SCAN+rVV10": 9.38, "r²SCAN": 9.44, "PBEsol": 9.98, "LDA": 9.58, "HSE06": 9.12}, "optical_permittivity_33": {"r²SCAN+rVV10": 5.33, "r²SCAN": 5.32, "PBEsol": 5.82, "LDA": 5.63, "HSE06": 5.02}, "optical_permittivity_11": {"r²SCAN+rVV10": 5.19, "r²SCAN": 5.18, "PBEsol": 5.65, "LDA": 5.47, "HSE06": 4.89}, "e33_C_per_m2": {"r²SCAN+rVV10": 0.88, "r²SCAN": 0.82, "PBEsol": 0.84, "LDA": 0.91, "HSE06": 0.85}, "e31_C_per_m2": {"r²SCAN+rVV10": -0.47, "r²SCAN": -0.44, "PBEsol": -0.46, "LDA": -0.5, "HSE06": -0.45}, "e15_C_per_m2": {"r²SCAN+rVV10": -0.33, "r²SCAN": -0.3, "PBEsol": -0.31, "LDA": -0.34, "HSE06": -0.31}, "d33_pm_per_V": {"r²SCAN+rVV10": 3.3, "r²SCAN": 3.1, "PBEsol": 3.4, "LDA": 3.4, "HSE06": 3.2}, "d31_pm_per_V": {"r²SCAN+rVV10": -1.7, "r²SCAN": -1.6, "PBEsol": -1.7, "LDA": -1.8, "HSE06": -1.6}, "d15_pm_per_V": {"r²SCAN+rVV10": -3.7, "r²SCAN": -3.3, "PBEsol": -3.7, "LDA": -3.9, "HSE06": -3.3}, "d33f_pm_per_V": {"r²SCAN+rVV10": 2.41, "r²SCAN": 2.25, "PBEsol": 2.43, "LDA": 2.45, "HSE06": 2.32}, "e31f_C_per_m2": {"r²SCAN+rVV10": -0.71, "r²SCAN": -0.65, "PBEsol": -0.69, "LDA": -0.75, "HSE06": -0.67}, "thickness_coupling_kt2_percent": {"r²SCAN+rVV10": 2.2, "r²SCAN": 1.9, "PBEsol": 2.0, "LDA": 2.3, "HSE06": 2.1}, "C33_GPa": {"r²SCAN+rVV10": 368, "r²SCAN": 363, "PBEsol": 347, "LDA": 371, "HSE06": 366}, "C11_GPa": {"r²SCAN+rVV10": 341, "r²SCAN": 338, "PBEsol": 320, "LDA": 341, "HSE06": 343}, "C12_GPa": {"r²SCAN+rVV10": 133, "r²SCAN": 129, "PBEsol": 125, "LDA": 135, "HSE06": 130}, "C13_GPa": {"r²SCAN+rVV10": 99, "r²SCAN": 95, "PBEsol": 93, "LDA": 101, "HSE06": 97}, "C44_GPa": {"r²SCAN+rVV10": 90, "r²SCAN": 90, "PBEsol": 84, "LDA": 88, "HSE06": 93}, "sound_speed_along_c_km_per_s": {"r²SCAN+rVV10": 8.03, "r²SCAN": 7.99, "PBEsol": 7.81, "LDA": 7.98, "HSE06": 8.02}, "gap_eV": {"r²SCAN+rVV10": 2.3, "r²SCAN": 2.3, "PBEsol": 1.82, "LDA": 2.04, "HSE06": 3.14}, "lattice_constants_A": {"r²SCAN+rVV10": [3.188, 5.179], "r²SCAN": [3.195, 5.19], "PBEsol": [3.195, 5.192], "LDA": [3.164, 5.145], "HSE06": [3.196, 5.183]}, "what_explains_them_in_r²SCAN+rVV10": {"c_over_a": 1.624, "mean_u": 0.3777, "least_and_most_buckling_of_a_column_A": [0.57, 0.67], "volume_per_cation_site_A3": 22.79, "density_g_per_cm3": 5.836, "by_element": {"Ga": {"coordination": 4.0, "bond_A": 1.941, "bader_charge_e": 1.67, "born_charge_11_33_e": [2.63, 2.75], "shift_against_N_pm_per_MV_per_cm": 0.24, "shift_against_N_pm_per_percent_of_strain": 0.84}, "Mg": {"coordination": 4.0, "bond_A": 2.024, "bader_charge_e": 1.71, "born_charge_11_33_e": [1.95, 2.03], "shift_against_N_pm_per_MV_per_cm": 0.24, "shift_against_N_pm_per_percent_of_strain": 1.59}, "N": {"coordination": 4.0, "bond_A": 1.943, "bader_charge_e": -1.7, "born_charge_11_33_e": [-2.58, -2.7]}, "O": {"coordination": 4.0, "bond_A": 1.998, "bader_charge_e": -1.44, "born_charge_11_33_e": [-2.45, -2.62], "shift_against_N_pm_per_MV_per_cm": -0.07, "shift_against_N_pm_per_percent_of_strain": 0.16}}, "vacancies'_and_guest_anions'_sites": [{"what": "O", "bonded_sites": ["Ga", "Ga", "Ga", "Mg"], "nearest_dopant_A": 1.9}, {"what": "O", "bonded_sites": ["Ga", "Ga", "Ga", "Mg"], "nearest_dopant_A": 1.9}, {"what": "O", "bonded_sites": ["Ga", "Ga", "Mg", "Mg"], "nearest_dopant_A": 1.9}, {"what": "O", "bonded_sites": ["Ga", "Ga", "Ga", "Mg"], "nearest_dopant_A": 1.9}], "effective_polar_frequency_11_33_per_cm": [544, 511], "ions'_part_of_the_permittivity_33": {"linear": 5.2, "between fields of ±1 MV/cm": 5.2}, "with_the_ions_clamped": {"e33_C_per_m2": -0.79, "C33_GPa": 439}, "ions'_part_of_e33_C_per_m2": {"linear": 1.68, "between strains of ±0.5%": 1.68}}}}, "changes": {"from": "GaN, stress-free", "the wurtzite phase's static permittivity along c": {"r²SCAN+rVV10": -0.01, "r²SCAN": 0.01, "PBEsol": 0.04, "LDA": 0.03, "HSE06": 0.04, "methods_agree_on_the_sign": "too close to tell"}, "the wurtzite phase's e33, in C/m²": {"r²SCAN+rVV10": 0.09, "r²SCAN": 0.09, "PBEsol": 0.09, "LDA": 0.1, "HSE06": 0.08, "methods_agree_on_the_sign": "yes"}, "the wurtzite phase's d33 with its plane clamped, in pm/V": {"r²SCAN+rVV10": 0.45, "r²SCAN": 0.43, "PBEsol": 0.47, "LDA": 0.47, "HSE06": 0.4, "methods_agree_on_the_sign": "yes"}, "the wurtzite phase's thickness coupling kt², in %": {"r²SCAN+rVV10": 0.6, "r²SCAN": 0.5, "PBEsol": 0.5, "LDA": 0.6, "HSE06": 0.5, "methods_agree_on_the_sign": "yes"}, "the wurtzite phase's C33, in GPa": {"r²SCAN+rVV10": -36, "r²SCAN": -36, "PBEsol": -35, "LDA": -38, "HSE06": -35, "methods_agree_on_the_sign": "yes"}}, "r²SCAN+rVV10_structure_of_the_wurtzite_phase": {"cell_A": [[9.565, 0.0, 0.0], [0.0, 11.044, 0.0], [0.0, 0.0, 10.357]], "fractional_positions": {"Ga": "0.0009 0.0010 0.9994; 0.1667 0.2501 0.9993; 0.0009 0.1668 0.2504; 0.1644 0.4157 0.2528; 0.0011 0.9987 0.4999; 0.1660 0.2506 0.4989; 0.0001 0.1671 0.7493; 0.1615 0.4150 0.7519; 0.9987 0.4992 0.9999; 0.1666 0.7500 0.0005; 0.0064 0.6634 0.2525; 0.1650 0.9156 0.2516; 0.9992 0.4978 0.4997; 0.1656 0.7514 0.4993; 0.9997 0.6662 0.7500; 0.1674 0.9174 0.7503; 0.3325 0.0007 0.0002; 0.4992 0.2511 0.0001; 0.3316 0.1691 0.2509; 0.5026 0.4158 0.2424; 0.4991 0.2435 0.5019; 0.3343 0.1640 0.7494; 0.3340 0.4995 0.0037; 0.4985 0.7504 0.0012; 0.3342 0.6696 0.2522; 0.4983 0.9162 0.2424; 0.5014 0.7449 0.5020; 0.3311 0.6715 0.7519; 0.4976 0.9178 0.7517; 0.6660 0.0007 0.9993; 0.8333 0.2497 0.9993; 0.6670 0.1669 0.2491; 0.8323 0.4144 0.2497; 0.6726 0.0017 0.5019; 0.8339 0.2493 0.5004; 0.6645 0.1672 0.7491; 0.8312 0.4170 0.7495; 0.6655 0.4972 0.0021; 0.8342 0.7507 0.9926; 0.8353 0.9227 0.2514; 0.6750 0.5044 0.5027; 0.8324 0.7490 0.5025; 0.6678 0.6661 0.7507; 0.8341 0.9177 0.7504", "Mg": "0.3318 0.0004 0.4975; 0.4984 0.4169 0.7518; 0.3325 0.5004 0.4965; 0.6674 0.6671 0.2474", "N": "0.0000 0.0001 0.1873; 0.1651 0.2507 0.1868; 0.9987 0.1648 0.4387; 0.1589 0.4140 0.4377; 0.9997 0.0004 0.6889; 0.1676 0.2510 0.6889; 0.0000 0.1668 0.9376; 0.1668 0.4178 0.9390; 0.9979 0.5006 0.1878; 0.1648 0.7494 0.1877; 0.9973 0.6653 0.4384; 0.1585 0.9133 0.4359; 0.0001 0.5002 0.6888; 0.1650 0.7494 0.6889; 0.9998 0.6664 0.9395; 0.1660 0.9161 0.9400; 0.3317 0.0014 0.1912; 0.5001 0.2481 0.1899; 0.3332 0.1752 0.4351; 0.3328 0.9980 0.6939; 0.4989 0.2448 0.6854; 0.3330 0.1669 0.9395; 0.4980 0.4171 0.9469; 0.3326 0.5004 0.1946; 0.4940 0.7540 0.1864; 0.3343 0.6756 0.4383; 0.4994 0.7499 0.6901; 0.3325 0.6657 0.9384; 0.5002 0.9170 0.9401; 0.6670 0.9985 0.1892; 0.8343 0.2476 0.1879; 0.6666 0.1653 0.4373; 0.8317 0.4146 0.4381; 0.6663 0.9983 0.6880; 0.8328 0.2496 0.6884; 0.6662 0.1665 0.9383; 0.8334 0.4161 0.9378; 0.6689 0.4937 0.1886; 0.6672 0.6681 0.4432; 0.8316 0.9148 0.4374; 0.6709 0.5035 0.6868; 0.8345 0.7517 0.6912; 0.6671 0.6667 0.9419; 0.8332 0.9175 0.9399", "O": "0.5088 0.4145 0.4378; 0.5089 0.9151 0.4356; 0.3255 0.5043 0.6916; 0.8420 0.7549 0.1852"}}, "run_times": ["one phase's search with PET-MAD, and its r²SCAN+rVV10 relaxations in our DFT code, 2 runs (96 atoms): 859 to 960 s each on 8 vCPUs (AMD EPYC, Intel Xeon).", "r²SCAN+rVV10 relaxations and responses to fields and strains, for 1 phase, in our DFT code (96 atoms): 3,158 s on 16 vCPUs (AMD EPYC).", "the phases relaxed again in r²SCAN, in our DFT code, with steps from PET-MAD (96 atoms): 79 s on 8 vCPUs (Intel Xeon).", "r²SCAN relaxations and responses to fields and strains, for 1 phase, in our DFT code (96 atoms): 4,725 s on 16 vCPUs (AMD EPYC).", "the phases relaxed again in PBEsol, in our DFT code, with steps from PET-MAD (96 atoms): 94 s on 8 vCPUs (Intel Xeon).", "PBEsol relaxations and responses to fields and strains, for 1 phase, in our DFT code (96 atoms): 3,088 s on 16 vCPUs (AMD EPYC).", "the phases relaxed again in LDA, in our DFT code, with steps from PET-MAD (96 atoms): 75 s on 8 vCPUs (AMD EPYC).", "LDA relaxations and responses to fields and strains, for 1 phase, in our DFT code (96 atoms): 3,560 s on 16 vCPUs (Intel Xeon).", "HSE06 relaxations and responses to fields and strains, for 1 phase, in our DFT code (96 atoms): 18,214 s on 16 vCPUs (Intel Xeon)."]}